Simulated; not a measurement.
{"formula": "Zr3SiSe3", "space_group": "I4_132", "property": "band gap", "method": {"name": "HSE06, without phonons or spin–orbit coupling", "program": "dft", "known_error": "In our tests HSE06 closed several narrow gaps, of up to 0.3 eV, and an optical one of 0.75 eV. A zero can also be false where the real crystal has a lower symmetry."}, "notes": ["The calculation keeps the crystal's symmetry, so it could miss a gap that needs orbitals or charges to order, or atoms to pair."], "values": {"band_gap_eV": 0.0}, "structure": {"cell": {"a": 10.788}, "sites": [["Zr", "24g", 0.125, 0.1195, 0.3695], ["Si", "8a", 0.125, 0.125, 0.125], ["Se", "24h", 0.125, 0.379, 0.871]], "relaxed_in": "r²SCAN", "starting_structure": "a calculated one from the Alexandria database"}, "ground_state": {"method": "r²SCAN", "program": "dft", "energy_above_hull_meV_per_atom": 29, "band_gap_eV": 0.0, "magnetic_order": "none"}, "run_times": {"this_property": ["HSE06 single point with band energies (28 atoms, 3×3×3 k-mesh, bands at 6 k-points): 95 s on 32 vCPUs (Intel Xeon)."]}}